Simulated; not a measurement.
{"fragment": "AlCl3I", "formula": "AlCl3I", "face": "Al₃Ti(110)", "about": "Part of a network of reactions for the thermal atomic layer deposition of Al3Ti on itself. The slab was cut from the crystal at rev-vdW-DF2's lattice (a = 3.833, c = 8.610 Å), and is 8.1 Å thick, with its lowest 57% of atoms held and Al outermost. In rev-vdW-DF2 it had the lowest surface energy of 23 endings of 9 low-index faces that aren't polar, each in its smallest cell, at chemical potentials midway between those of the film's equilibria with its two neighbouring solids. In rev-vdW-DF2's tests of this slab with Cl, CO and an adatom, a finer k-mesh than the energies' moved an energy of adsorption by up to 0.03 eV (1.9%), a wider cell (where the site was the same) by 0.007 eV (0.5%), and more held layers by 0.07 eV (4.5%), where the percentages are of those energies' mean size.", "method": "Plane-wave PAW DFT. rev-vdW-DF2 made the structures and vibrations, from starts that learned potentials proposed, and r²SCAN+rVV10, optB88-vdW and RPBE are single points on those structures. optB88-vdW is close kin to rev-vdW-DF2, so their agreement shows little, and RPBE has no dispersion, so it binds large fragments too weakly. A star marks what is adsorbed. Each fragment is alone in its cell on a clean face, where a film that grows is crowded and rough. Energies are electronic, with no zero-point energy unless they say so. The slab is Al66Ti18, with its lowest 48 atoms held, in a cell of 1.40 nm² by 27.5 Å, with a dipole correction. Its k-mesh is 2×2 shifted for structures and 3×3 shifted for energies, which are extrapolated from a Gaussian smearing of 0.2 eV. Each energy had a search for lower electronic states. rev-vdW-DF2's also tested for a magnet, and the other methods have spin only where it found one. Free molecules and solids were relaxed in rev-vdW-DF2 too, in cells and meshes of their own, and each method has one cutoff for them and the slab. Atoms count as bonded within 1.22 times the sum of their covalent radii plus 0.1 Å, and hollows of different stacking aren't told apart. Wavenumbers are with the slab held still, so by the reduced mass the stretch of a bond to one of its atoms is too low, by up to about half where that atom is much the lighter.", "search": "The learned potential PET-MAD relaxed 112 starts, which were made by docking it at random sites. It then tried 96 changes to the lowest. Another learned potential relaxed 144 more starts. DFT relaxed 5 of the proposed structures.", "known_errors": ["Against 9 binding energies of H, O and small molecules on Ru, Rh and Ir, derived from measurements, the mean absolute error was 0.33 eV (29% of the mean size) in rev-vdW-DF2, 0.49 (43%) in r²SCAN+rVV10, 0.33 (29%) in optB88-vdW and 0.29 (25%) in RPBE. In rev-vdW-DF2, all of them were too strong. RPBE's error is mostly that of NH₃ and two alkanes, which it binds too weakly or not at all. In rev-vdW-DF2, 7 differences between them of over 0.2 eV (0.61 on average) were 25% off, and 100% had the right sign. So rev-vdW-DF2 missed our pass mark (0.2 eV and 25%, with differences under 50% off and 85% right in sign). Trends between faces are barely tested. No measured case had a halogen, a precursor or a large ligand, or was on Mo or a compound.", "In all 26 whole reactions that were checked against tabulated enthalpies (of metal halides, carbonyls and RuO₄), all four methods put the way from the gaseous precursor to the film too far uphill, by a mean 1.6 to 1.9 eV a molecule (47% to 57% of the mean size). Their spread doesn't show this error, and how it's shared among the steps is unknown.", "A random 75 early fragments were searched again, about three times as hard and from another seed. In rev-vdW-DF2 that found a state over 0.1 eV lower (3% of a mean formation energy) in 6 of them, by at most 0.8 eV. The larger ones among them had had about 50 to 65 starts on PET-MAD, where later ones have 112."], "first_starts_that_became_something_else_on_PET-MAD": {"AlCl2I* + Cl*": 41, "AlCl3* + I*": 32, "AlCl2* + Cl* + I*": 2, "AlClI* + 2 Cl*": 2}, "formation_energy_eV": {"reaction": "Al(solid) + 3 HCl(g) + HI(g) → AlCl3I* + 2 H2(g)", "rev-vdW-DF2": -5.8, "r²SCAN+rVV10": -5.99, "optB88-vdW": -6.24, "RPBE": -4.67, "range": "1.57 eV, 28% of their mean size (0.44 eV without RPBE)", "signs": "agree"}, "in_rev-vdW-DF2": {"bonded": "Cl to 1 Al; I to 1 Al", "bonds_to_the_slab_Å": {"Cl2–Al(s)": [2.53], "I5–Al(s)": [2.94]}, "own_bonds_Å": {"Al1–Cl2": 2.22, "Al1–Cl3": 2.1, "Al1–Cl4": 2.16, "Al1–I5": 2.61}, "bader_charge_e": -0.87, "bader_charges_e": {"Al1": 2.32, "Cl2": -0.86, "Cl3": -0.79, "Cl4": -0.83, "I5": -0.7}, "work_function_eV": {"clean": 4.3, "with_it": 4.99}, "largest_move_of_a_slab_atom_Å": 0.11, "wavenumbers_cm-1": "16 19 33 49 51 71 91 97 122 151 169 247 365 433 538", "poses_and_their_eV_above_it_on_the_structures_mesh": [["Cl to 1 Al; I to 1 Al", 0.0], ["Cl to 1 Al (×2)", 0.04]], "structure_Å": "Al1 0.00 0.00 3.56; Cl2 -1.32 1.50 2.60; Cl3 -0.05 0.24 5.65; Cl4 1.95 0.30 2.68; I5 -0.96 -2.36 3.01; Al(s) -1.03 1.53 0.08; Al(s) -1.01 -2.70 0.09"}, "doubts": ["Some of these results are doubtful; see the notes after them."], "notes_on_the_results": {"doubts": ["In DFT 3 of its 5 starts didn't stay whole, and the lowest of those became AlCl3* + I*, so this minimum may be a high and short-lived one, whose energy is no guide to how strongly the face binds it."]}, "run_times": ["a search for a fragment's poses with the learned potential PET-MAD (89 atoms): 448 s on 16 vCPUs (AMD EPYC).", "relaxations with a learned potential, and not DFT (89 atoms): 18 s on one shared H100.", "rev-vdW-DF2 relaxation of a slab, 6 runs (84 to 89 atoms): 22 to 257 s each on 16 vCPUs (AMD EPYC, Intel Xeon).", "rev-vdW-DF2 single point on a slab, with a search for lower electronic states, 4 runs (84 to 89 atoms): 15 to 530 s each on 16 vCPUs (AMD EPYC, Intel Xeon).", "r²SCAN+rVV10 single point on a slab, with a search for lower electronic states, 2 runs (84 to 89 atoms): 85 to 490 s each on 16 vCPUs (AMD EPYC, Intel Xeon).", "optB88-vdW single point on a slab, with a search for lower electronic states, 2 runs (84 to 89 atoms): 29 to 74 s each on 16 vCPUs (AMD EPYC, Intel Xeon).", "RPBE single point on a slab, with a search for lower electronic states, 2 runs (84 to 89 atoms): 21 to 605 s each on 16 vCPUs (AMD EPYC, Intel Xeon).", "rev-vdW-DF2 force constants of an adsorbate by finite differences in the DFT code (89 atoms): 319 s on 16 vCPUs (AMD EPYC)."]}